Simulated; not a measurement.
{"formula": "Ti6MnGa3", "space_group": "P2_1/m", "property": "altermagnetism and spin splitting", "method": {"name": "r²SCAN", "program": "dft", "known_error": "Its classing of a given order agreed with a second analysis for all 137 antiferromagnets in our tests, so it is as sure as the calculated order and structure."}, "notes": ["The remaining notes are on the crystal's structure and ground state.", "r²SCAN can give a metal moments that are too large, or that the real one lacks, and can choose the wrong order."], "values": {"is_altermagnet": false, "largest_spin_moment_within_a_sphere_μB": 0.95}, "structure": {"cell": {"a": 7.571, "b": 4.48, "c": 9.532, "beta": 108.16}, "sites": [["Ti", "2e", 0.04, 0.25, 0.4136], ["Ti", "2e", 0.2681, 0.25, 0.0077], ["Ti", "2e", 0.3504, 0.25, 0.3131], ["Ti", "2e", 0.4293, 0.25, 0.6233], ["Ti", "2e", 0.6416, 0.25, 0.1893], ["Ti", "2e", 0.8366, 0.25, 0.815], ["Mn", "2e", 0.5463, 0.25, 0.903], ["Ga", "2e", 0.1394, 0.25, 0.7166], ["Ga", "2e", 0.7239, 0.25, 0.5174], ["Ga", "2e", 0.961, 0.25, 0.1123]], "relaxed_in": "r²SCAN", "starting_structure": "a calculated one from the Alexandria database"}, "ground_state": {"method": "r²SCAN", "program": "dft", "energy_above_hull_meV_per_atom": 71, "magnetic_order": "antiferromagnetic"}, "notes_on_the_results": {"notes": ["In the calculated order, spins are opposed in all of the Ti3–Ti3 pairs at 4.22 Å and in none at 4.48 Å. An element's sites are numbered as they come in the structure. The real crystal's pattern can be another.", "It isn't an altermagnet, since a translation takes one spin's atoms to the other's, which makes the two spins' bands the same at every k-point. None of the orders that were searched is one."]}}